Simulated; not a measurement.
{"material": "amorphous SiO₂/largely crystalline HfO₂ with an oxide layer of 75% Dy and 25% Ca", "family": "dipole layers between amorphous silica and largely crystalline hafnia", "design": {"dopant": "Ca", "codopant": "Dy", "share": 75}, "added_cations_1e14_per_cm2": {"Ca": 1.81, "Dy": 5.44}, "method": "Learned potentials made this structure. NEP89 quenched the two films, and PET-MAD relaxed them, and then, with every mass set to 25 u, melted the middle of the stack at 5000 K, held it at 3200 K for 4.5 ps, cooled it to 1400 K in 9 ps and then to 100 K, and relaxed it. r²SCAN in our DFT code at 500 eV (PAW, Γ point, dipole correction) then relaxed it for up to 12 steps, towards 0.12 eV/Å. Atoms tagged 0 stayed where the potentials put them, and those tagged 2 moved as one body. The undoped stacks' and crystalline oxides' values were calculated beforehand in our DFT code, with the same PAW files. A threshold shift is the vacuum step of a blank, which is the same stack with a layer of HfO₂, less this stack's. The learned potential is poor for open 4f shells, so it melted Y in place of Dy, and only the DFT relaxation tells the two apart. There Dy is trivalent, with its 4f electrons held in the core, so their levels are left out of the gap.", "check_against_measurements": "This method missed its check: for six elements, differences between mean shifts were 0.32 V off, where 0.25 was allowed and predicting no change gives 0.44. That supports a large change's direction, and not its size. The other quantities are unchecked. No measured shift was compared for Ca. Measured with Dy alone, in other stacks: about −0.25 V from a 1 nm cap, of which an unknown share reached the interface (Van Elshocht et al., Journal of Vacuum Science and Technology B 27, 209, 2009).", "limits": "There is no silicon channel, gate metal or fixed charge, and the layer was put at the interface by hand. The potentials have no explicit long-range electrostatics. PET-MAD's energies favour large dipoles more than r²SCAN's do, so it probably exaggerates differences between layers. The slab's free faces can set its gap. The melt's height is fixed by an assumed volume for each oxide, which the added thickness mostly repeats.", "note": "This is one small glass. Its step scatters from glass to glass by 0.6 to 1.2 V, depending on the layer, so only the mean of many is a prediction. A state's shares are as our DFT code divides it among the atoms, and another division would give other shares.", "caution": "Some of these results are doubtful; see the notes after them.", "zero_of_the_shifts": "The blank only adds HfO₂ to HfO₂, which should shift nothing, yet its vacuum step lies 0.26 ± 0.05 V from that of the stack with no layer, for an unknown cause. So the zero of these shifts is unsure by about that much, and those from the blank were mostly more negative than the measured ones.", "threshold_shift_of_all_cells_V": {"mean": -0.595, "standard_error": 0.078, "cells": 128, "mean_from_the_stack_with_no_layer": -0.33}, "r2SCAN": {"vacuum_step_hafnia_less_silica_eV": -0.076, "slab_gap_eV": 4.012, "highest_filled_state_shares": {"O": 0.93, "Si": 0.0, "Hf": 0.01, "Dy": 0.04, "Ca": 0.02}, "lowest_empty_state_shares": {"O": 0.69, "Si": 0.19, "Hf": 0.03, "Dy": 0.07, "Ca": 0.02}, "threshold_shift_V": -1.307, "largest_force_left_eV_per_angstrom": 0.114, "dopants": {"Ca": {"effective_coordination_number": 4.11, "oxygen_bond_angstrom": 2.299, "share_of_its_oxygens_on_Si": 0.38, "share_of_its_oxygens_on_Hf": 0.38}, "Dy": {"effective_coordination_number": 5.28, "oxygen_bond_angstrom": 2.266, "share_of_its_oxygens_on_Si": 0.23, "share_of_its_oxygens_on_Hf": 0.64}}, "Si_O_Si_bridges": 45, "oxygens_on_one_Si": 6, "O_O_bonds": 0}, "structure_from_the_learned_potentials": {"cell_angstrom": [10.5, 10.5, 29.0], "elements": "O O O O O O O O Si O Si O O O Si O Si O O Si O Si O O Si Si Si O O O Si O O O Si O Si O O O Si O O O O O O O O Si Si Si Si O Si O O O O Si O O Si O Si O Si O O O Si Si Hf O O Hf Hf O O O O Hf O O O O O Hf O Hf O O O O Hf O O Hf O Hf O Hf O O O O O O Hf O O O O Hf Hf Hf O Hf O O Hf O O O Hf O Hf O O O Hf Hf O O Hf O Hf O O O Hf O Hf O O Dy Dy Ca O O Dy Ca O O O O Dy O Dy O O O Dy", "tags": "0010101011011011001010000001111001010101011010001010001011110011101010112121222212122121111211212112121222112222121121221121221221221121111212111111111111111111111", "positions_angstrom": [[5.346, 7.885, 5.594], [6.791, 5.822, 5.995], [8.249, 9.604, 10.198], [0.037, 2.566, 6.81], [5.402, 6.14, 11.639], [3.437, 4.273, 8.229], [7.989, 5.513, 12.103], [1.665, 0.792, 5.842], [3.018, 8.542, 13.112], [7.21, 1.498, 10.572], [1.586, 2.216, 6.604], [7.066, 5.029, 9.734], [1.041, 9.756, 10.143], [2.336, 8.826, 7.34], [8.131, 0.59, 9.567], [2.017, 3.573, 10.301], [7.77, 0.373, 6.443], [4.191, 5.452, 5.97], [6.161, 3.652, 11.76], [1.474, 7.513, 7.817], [4.004, 1.552, 14.991], [8.383, 5.905, 6.264], [7.542, 0.557, 8.038], [5.347, 9.317, 7.79], [9.937, 8.491, 6.054], [5.214, 8.133, 8.905], [2.143, 9.734, 5.979], [8.691, 2.983, 12.206], [4.557, 8.438, 12.525], [3.978, 8.0, 9.996], [0.165, 0.461, 10.789], [5.153, 6.782, 7.99], [8.458, 3.424, 8.13], [3.242, 2.278, 12.672], [2.932, 2.97, 9.044], [2.893, 10.144, 13.533], [5.375, 6.476, 6.393], [9.994, 7.887, 11.168], [8.534, 5.994, 7.889], [1.95, 8.059, 11.997], [9.028, 3.075, 6.632], [7.946, 8.593, 12.801], [9.604, 4.679, 10.235], [8.937, 9.77, 6.144], [10.421, 4.671, 12.983], [9.098, 7.178, 5.518], [3.725, 9.862, 5.538], [1.899, 6.135, 7.037], [9.691, 1.151, 9.68], [8.52, 4.809, 9.0], [5.08, 7.677, 11.203], [2.922, 4.879, 6.798], [5.168, 9.394, 6.162], [10.449, 7.977, 7.509], [8.869, 9.032, 11.617], [0.84, 8.941, 5.275], [6.292, 8.079, 10.153], [1.202, 1.475, 11.495], [9.806, 10.372, 12.051], [2.559, 2.325, 11.226], [6.382, 10.398, 5.729], [2.355, 1.893, 7.99], [1.006, 8.208, 10.657], [3.717, 1.962, 10.102], [7.123, 2.347, 11.953], [8.192, 1.866, 5.935], [2.873, 1.245, 13.874], [2.261, 3.598, 6.006], [1.473, 7.267, 9.426], [8.988, 4.465, 5.78], [9.271, 4.544, 11.846], [6.624, 5.13, 11.287], [3.874, 2.35, 23.3], [3.989, 7.584, 19.649], [2.585, 4.103, 23.67], [5.442, 4.069, 18.374], [1.209, 4.102, 22.2], [0.086, 9.352, 21.903], [7.866, 5.845, 21.709], [7.861, 9.347, 21.709], [7.091, 5.934, 14.933], [3.871, 9.35, 23.3], [2.918, 7.658, 14.447], [5.34, 5.851, 21.902], [5.025, 7.6, 23.721], [3.963, 4.12, 19.782], [2.613, 9.35, 21.717], [6.223, 2.064, 15.217], [1.526, 5.671, 17.958], [0.188, 4.074, 18.386], [5.98, 0.476, 16.289], [7.831, 7.599, 23.661], [6.746, 0.65, 20.051], [6.807, 5.724, 17.985], [1.208, 7.603, 22.202], [1.516, 7.6, 19.972], [2.58, 0.6, 23.671], [2.824, 9.343, 19.531], [5.501, 7.805, 16.215], [3.876, 5.85, 23.298], [6.766, 2.402, 18.119], [6.46, 4.102, 22.195], [1.467, 0.642, 20.056], [10.271, 7.603, 23.725], [5.027, 4.101, 23.722], [2.583, 7.603, 23.673], [9.216, 7.559, 19.605], [1.444, 4.069, 20.036], [9.119, 9.35, 23.292], [2.616, 5.854, 21.716], [0.089, 2.352, 21.904], [5.335, 9.352, 21.905], [1.552, 2.367, 17.997], [9.121, 2.351, 23.293], [5.562, 0.586, 18.368], [0.158, 0.6, 18.47], [5.022, 0.601, 23.724], [2.884, 2.34, 19.612], [7.829, 0.603, 23.658], [10.27, 0.601, 23.722], [5.492, 7.638, 18.27], [8.146, 2.706, 15.254], [7.832, 4.104, 23.67], [6.711, 7.487, 20.024], [6.452, 0.602, 22.192], [7.863, 2.359, 21.709], [8.186, 9.314, 19.593], [0.092, 5.853, 21.909], [10.274, 4.1, 23.724], [9.258, 4.085, 19.887], [1.206, 0.602, 22.2], [9.121, 5.849, 23.295], [9.541, 2.326, 18.042], [9.37, 5.569, 17.887], [6.455, 7.602, 22.192], [6.735, 9.325, 18.245], [2.808, 5.889, 19.511], [1.54, 9.553, 17.979], [4.003, 0.632, 19.777], [2.614, 2.348, 21.718], [8.118, 5.84, 19.597], [5.337, 2.352, 21.904], [8.137, 2.348, 19.626], [6.695, 4.108, 20.047], [6.589, 1.596, 13.263], [1.069, 5.912, 14.737], [10.054, 2.722, 14.242], [4.212, 9.529, 15.771], [4.171, 2.399, 17.896], [2.952, 4.866, 15.135], [4.901, 5.912, 15.424], [8.037, 7.914, 14.877], [4.248, 9.428, 17.97], [9.275, 0.6, 19.945], [1.504, 1.705, 14.614], [9.445, 9.578, 17.923], [8.058, 4.716, 16.268], [4.292, 5.777, 17.802], [0.155, 7.626, 17.9], [5.666, 3.84, 16.113], [0.239, 4.042, 15.824], [10.172, 7.208, 15.687], [2.694, 3.057, 16.187]]}, "structure_after_r2SCAN": {"cell_angstrom": [10.5, 10.5, 29.0], "elements": "O O O O O O O O Si O Si O O O Si O Si O O Si O Si O O Si Si Si O O O Si O O O Si O Si O O O Si O O O O O O O O Si Si Si Si O Si O O O O Si O O Si O Si O Si O O O Si Si Hf O O Hf Hf O O O O Hf O O O O O Hf O Hf O O O O Hf O O Hf O Hf O Hf O O O O O O Hf O O O O Hf Hf Hf O Hf O O Hf O O O Hf O Hf O O O Hf Hf O O Hf O Hf O O O Hf O Hf O O Dy Dy Ca O O Dy Ca O O O O Dy O Dy O O O Dy", "tags": "0010101011011011001010000001111001010101011010001010001011110011101010112121222212122121111211212112121222112222121121221121221221221121111212111111111111111111111", "positions_angstrom": [[5.346, 7.885, 5.594], [6.791, 5.822, 5.995], [8.258, 9.592, 10.143], [0.037, 2.566, 6.81], [5.475, 6.102, 11.64], [3.437, 4.273, 8.229], [8.119, 5.49, 12.023], [1.665, 0.792, 5.842], [2.978, 8.457, 13.036], [7.251, 1.517, 10.513], [1.586, 2.216, 6.604], [7.078, 4.994, 9.736], [1.092, 9.717, 10.192], [2.336, 8.826, 7.34], [8.165, 0.587, 9.544], [2.048, 3.569, 10.317], [7.77, 0.373, 6.443], [4.191, 5.452, 5.97], [6.26, 3.627, 11.803], [1.474, 7.513, 7.817], [4.185, 1.281, 14.822], [8.383, 5.905, 6.264], [7.542, 0.557, 8.038], [5.347, 9.317, 7.79], [9.937, 8.491, 6.054], [5.214, 8.133, 8.905], [2.143, 9.734, 5.979], [8.815, 2.958, 12.065], [4.549, 8.335, 12.524], [3.99, 7.96, 9.999], [0.19, 0.433, 10.783], [5.153, 6.782, 7.99], [8.458, 3.424, 8.13], [3.312, 2.221, 12.622], [2.932, 2.97, 9.044], [2.839, 10.069, 13.279], [5.375, 6.476, 6.393], [9.962, 7.878, 11.148], [8.534, 5.994, 7.889], [1.93, 7.869, 11.955], [9.028, 3.075, 6.632], [7.843, 8.62, 12.71], [9.684, 4.698, 10.137], [8.937, 9.77, 6.144], [10.58, 4.608, 12.819], [9.098, 7.178, 5.518], [3.725, 9.862, 5.538], [1.899, 6.135, 7.037], [9.74, 1.103, 9.639], [8.52, 4.809, 9.0], [5.113, 7.624, 11.194], [2.922, 4.879, 6.798], [5.168, 9.394, 6.162], [10.449, 7.977, 7.509], [8.837, 9.03, 11.58], [0.84, 8.941, 5.275], [6.304, 8.068, 10.137], [1.203, 1.48, 11.482], [9.795, 10.357, 12.022], [2.59, 2.296, 11.212], [6.382, 10.398, 5.729], [2.355, 1.893, 7.99], [0.98, 8.153, 10.651], [3.724, 1.937, 10.062], [7.245, 2.328, 11.919], [8.192, 1.866, 5.935], [2.977, 1.109, 13.778], [2.261, 3.598, 6.006], [1.46, 7.236, 9.409], [8.988, 4.465, 5.78], [9.384, 4.514, 11.743], [6.708, 5.1, 11.312], [4.177, 2.124, 22.892], [4.281, 7.372, 19.295], [2.888, 3.878, 23.262], [5.766, 3.884, 17.976], [1.511, 3.876, 21.792], [0.389, 9.127, 21.496], [8.169, 5.62, 21.302], [8.163, 9.122, 21.301], [7.197, 5.842, 14.56], [4.174, 9.124, 22.893], [2.853, 7.655, 14.407], [5.642, 5.626, 21.494], [5.328, 7.375, 23.313], [4.276, 3.92, 19.361], [2.915, 9.125, 21.31], [6.569, 1.983, 15.189], [1.892, 5.421, 17.506], [0.506, 3.849, 18.005], [6.277, 0.22, 15.957], [8.133, 7.373, 23.254], [7.066, 0.464, 19.628], [7.176, 5.518, 17.54], [1.51, 7.378, 21.794], [1.798, 7.367, 19.544], [2.882, 0.375, 23.264], [3.114, 9.128, 19.154], [5.737, 7.675, 15.854], [4.179, 5.624, 22.89], [7.082, 2.2, 17.58], [6.762, 3.876, 21.787], [1.77, 0.421, 19.644], [10.574, 7.377, 23.317], [5.33, 3.875, 23.315], [2.885, 7.378, 23.265], [9.51, 7.39, 19.267], [1.759, 3.87, 19.637], [9.422, 9.124, 22.885], [2.919, 5.628, 21.309], [0.392, 2.127, 21.496], [5.638, 9.127, 21.497], [1.904, 2.182, 17.609], [9.424, 2.126, 22.886], [5.839, 0.359, 18.02], [0.487, 0.39, 18.051], [5.325, 0.376, 23.317], [3.204, 2.112, 19.237], [8.132, 0.378, 23.25], [10.572, 0.376, 23.314], [5.778, 7.442, 17.92], [8.4, 2.808, 15.06], [8.135, 3.878, 23.263], [6.998, 7.239, 19.624], [6.755, 0.377, 21.785], [8.166, 2.134, 21.302], [8.506, 9.132, 19.196], [0.394, 5.628, 21.501], [10.576, 3.874, 23.316], [9.56, 3.828, 19.499], [1.509, 0.376, 21.792], [9.424, 5.624, 22.888], [9.875, 2.1, 17.626], [9.771, 5.434, 17.67], [6.758, 7.376, 21.784], [7.062, 9.09, 17.85], [3.114, 5.671, 19.108], [1.864, 9.336, 17.571], [4.305, 0.387, 19.451], [2.917, 2.123, 21.31], [8.427, 5.628, 19.222], [5.639, 2.127, 21.496], [8.449, 2.138, 19.179], [7.012, 3.87, 19.616], [6.815, 1.519, 13.216], [1.267, 5.809, 14.456], [10.275, 2.618, 14.048], [4.431, 9.404, 15.465], [4.537, 2.125, 17.61], [3.138, 4.754, 14.674], [5.112, 5.747, 15.092], [7.88, 7.955, 14.805], [4.558, 9.215, 17.642], [9.596, 0.401, 19.525], [1.666, 1.604, 14.575], [9.763, 9.364, 17.514], [8.66, 4.981, 15.794], [4.624, 5.613, 17.437], [0.438, 7.424, 17.595], [5.548, 3.636, 15.77], [0.419, 4.006, 15.551], [10.051, 6.826, 15.414], [3.136, 3.006, 15.91]]}, "notes_on_the_results": {"known_limit": "Where our DFT code holds a lanthanide's 4f shell in the core, it uses pslibrary's PAW files with an added f projector. That projector was set by agreement with VASP, so a repeat in VASP isn't wholly independent. "}, "run_times": ["melt and quench of 2 cells with the learned potential PET-MAD, 64 runs (163 atoms): 2,611 to 8,496 s each on 4 vCPUs (AMD EPYC, Intel Xeon).", "r²SCAN relaxation in our DFT code, 128 runs (163 atoms): 133 to 1,072 s each on 16 vCPUs (AMD EPYC, Intel Xeon).", "HSE06 single point in our DFT code, 4 runs (163 atoms): 507 to 1,267 s each on 16 vCPUs (AMD EPYC, Intel Xeon)."]}